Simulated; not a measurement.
{"material": "amorphous Al₀.₈Lu₀.₂O₁.₅ on 4H-SiC", "family": "amorphous insulators on GaN and silicon carbide", "design": {"channel": "4H-SiC", "host": "Al", "guest": "Lu", "share": 0.2, "nitrogen": 0}, "what": "one periodic stack of amorphous Al₀.₈Lu₀.₂O₁.₅ and 4H-SiC(0001), with two interfaces", "formula": "Al35Lu9C120H24O78Si120", "method": "Quenched from the melt with the learned potential PET-MAD, and partly relaxed in r²SCAN with the channel's inner planes held. The barriers use this stack's line-up, HSE06 edges for the channel, and dielectric-dependent PBE0 edges for the vibrating glass. The channel is two mirrored halves, whose backs are capped with hydrogen and face each other across a gap.", "check_against_measurements": {"summary": "Barriers for holes were compared with 18 photoemission values from three groups, mostly of simple oxides on GaN. A change of insulator within one group's values was 0.63 eV off, against 1.03 eV for predicting no change, but among the metal oxides alone it was hardly better than predicting no change. Barriers for electrons failed the same check (1.6 eV off, no better than no change), and oxynitrides, the interface's own dipole and the other properties are unchecked.", "properties": {"barrier for holes": {"bar": "missed, with an error in a change of 0.63 eV, where 0.5 was allowed and predicting no change gives 1.03", "least_change_taken_as_resolved": "0.65 eV"}}, "failed": {"barrier for electrons": "an error in a change of 1.63 eV, against a bar of 0.50 and 1.60 for predicting no change"}}, "known_limit": "Against 12 measured cases on GaN and SiC, ten of this method's conduction edges were within about 0.8 eV, as often high as low. MgO's was about 3 eV too low, and that of an oxide of Al and Ti 1.5 eV too high. So a change in the barrier for electrons between insulators was no better than predicting none.", "caveats": ["By our own rule, a cell is partly crystallised if its cations' strongest Bragg peak is over half a perfect crystal's. Glassy ones have 0.15 to 0.4 of it, and some lie between.", "The hybrid's gaps of these glasses can miss those of real films by about 2 eV either way. Silica's is 9.9 eV against a measured 8.9 (Afanas'ev and Stesmans, 2000), and MgO's barriers on GaN are 2.3 eV for holes and 0.1 for electrons, against a measured 1.2 and 2.8 (Supardan and colleagues, 2019)."], "against_photoemission": "This very pair wasn't compared. In the check's Al₂O₃ on 4H-SiC, the insulator's conduction edge over the channel's valence edge is 0.82 eV below one group's measured value, and the barrier for holes is 0.71 eV above one group's measured value. This design may miss by another amount.", "quench_ps": 13.8, "partly_crystallised": false, "strongest_bragg_peak_of_the_cations": 0.218, "barriers_ev": {"electrons": 1.457, "holes": 2.3}, "r2scan_gap_at_one_k_point_ev": 1.82, "largest_force_left_ev_angstrom": 0.12, "structure_from_learned_potential": {"lattice_angstrom": [[9.228, 5.328, 0.0], [-9.228, 5.328, 0.0], [0.0, 0.0, 44.316]], "sites_fractional": [["Si", 0.9979, 0.5013, 0.6177], ["Si", 0.1662, 0.8332, 0.6156], ["Si", 0.0067, 0.0051, 0.6199], ["Si", 0.1633, 0.3389, 0.6185], ["Si", 0.3353, 0.6653, 0.6165], ["Si", 0.3334, 0.1713, 0.6173], ["Si", 0.4998, 0.5024, 0.6184], ["Si", 0.6676, 0.8358, 0.6185], ["Si", 0.4939, 0.999, 0.6165], ["Si", 0.6599, 0.3323, 0.6181], ["Si", 0.836, 0.6695, 0.6185], ["Si", 0.8278, 0.1683, 0.6189], ["C", 0.1671, 0.6655, 0.6033], ["C", 0.3307, 0.0022, 0.6033], ["C", 0.1666, 0.1716, 0.6047], ["C", 0.3337, 0.5001, 0.6034], ["C", 0.5002, 0.8347, 0.6042], ["C", 0.4989, 0.3365, 0.6036], ["C", 0.6678, 0.6691, 0.6049], ["C", 0.836, 0.0028, 0.6061], ["C", 0.6614, 0.1662, 0.6037], ["C", 0.8303, 0.4993, 0.6049], ["C", 0.0007, 0.8367, 0.6039], ["C", 0.9949, 0.3338, 0.6042], ["Si", 0.1666, 0.6658, 0.5609], ["Si", 0.333, 0.0007, 0.5608], ["Si", 0.1663, 0.1675, 0.5617], ["Si", 0.3334, 0.4996, 0.5612], ["Si", 0.5003, 0.8335, 0.5612], ["Si", 0.4998, 0.334, 0.5612], ["Si", 0.6669, 0.6671, 0.5618], ["Si", 0.8342, 0.0005, 0.5623], ["Si", 0.6659, 0.1668, 0.5613], ["Si", 0.8326, 0.4995, 0.5617], ["Si", 0.9998, 0.8343, 0.5614], ["Si", 0.9988, 0.3333, 0.5616], ["C", 0.1667, 0.5, 0.5475], ["C", 0.3333, 0.8333, 0.5475], ["C", 0.1667, 1.0, 0.5475], ["C", 0.3333, 0.3333, 0.5475], ["C", 0.5, 0.6667, 0.5475], ["C", 0.5, 0.1667, 0.5475], ["C", 0.6667, 0.5, 0.5475], ["C", 0.8333, 0.8333, 0.5475], ["C", 0.6667, 1.0, 0.5475], ["C", 0.8333, 0.3333, 0.5475], ["C", 0.0, 0.6667, 0.5475], ["C", 0.0, 0.1667, 0.5475], ["Si", 0.1667, 0.5, 0.5047], ["Si", 0.3333, 0.8333, 0.5047], ["Si", 0.1667, 1.0, 0.5047], ["Si", 0.3333, 0.3333, 0.5047], ["Si", 0.5, 0.6667, 0.5047], ["Si", 0.5, 0.1667, 0.5047], ["Si", 0.6667, 0.5, 0.5047], ["Si", 0.8333, 0.8333, 0.5047], ["Si", 0.6667, 1.0, 0.5047], ["Si", 0.8333, 0.3333, 0.5047], ["Si", 0.0, 0.6667, 0.5047], ["Si", 0.0, 0.1667, 0.5047], ["C", 0.1667, 0.6667, 0.4905], ["C", 0.3333, 0.0, 0.4905], ["C", 0.1667, 0.1667, 0.4905], ["C", 0.3333, 0.5, 0.4905], ["C", 0.5, 0.8333, 0.4905], ["C", 0.5, 0.3333, 0.4905], ["C", 0.6667, 0.6667, 0.4905], ["C", 0.8333, 0.0, 0.4905], ["C", 0.6667, 0.1667, 0.4905], ["C", 0.8333, 0.5, 0.4905], ["C", 0.0, 0.8333, 0.4905], ["C", 0.0, 0.3333, 0.4905], ["Si", 0.1667, 0.6667, 0.4479], ["Si", 0.3333, 0.0, 0.4479], ["Si", 0.1667, 0.1667, 0.4479], ["Si", 0.3333, 0.5, 0.4479], ["Si", 0.5, 0.8333, 0.4479], ["Si", 0.5, 0.3333, 0.4479], ["Si", 0.6667, 0.6667, 0.4479], ["Si", 0.8333, 0.0, 0.4479], ["Si", 0.6667, 0.1667, 0.4479], ["Si", 0.8333, 0.5, 0.4479], ["Si", 0.0, 0.8333, 0.4479], ["Si", 0.0, 0.3333, 0.4479], ["C", 1.0, 0.5, 0.4339], ["C", 0.1667, 0.8333, 0.4339], ["C", 0.0, 0.0, 0.4339], ["C", 0.1667, 0.3333, 0.4339], ["C", 0.3333, 0.6667, 0.4339], ["C", 0.3333, 0.1667, 0.4339], ["C", 0.5, 0.5, 0.4339], ["C", 0.6667, 0.8333, 0.4339], ["C", 0.5, 1.0, 0.4339], ["C", 0.6667, 0.3333, 0.4339], ["C", 0.8333, 0.6667, 0.4339], ["C", 0.8333, 0.1667, 0.4339], ["Si", 1.0, 0.5, 0.3911], ["Si", 0.1667, 0.8333, 0.3911], ["Si", 0.0, 0.0, 0.3911], ["Si", 0.1667, 0.3333, 0.3911], ["Si", 0.3333, 0.6667, 0.3911], ["Si", 0.3333, 0.1667, 0.3911], ["Si", 0.5, 0.5, 0.3911], ["Si", 0.6667, 0.8333, 0.3911], ["Si", 0.5, 1.0, 0.3911], ["Si", 0.6667, 0.3333, 0.3911], ["Si", 0.8333, 0.6667, 0.3911], ["Si", 0.8333, 0.1667, 0.3911], ["C", 0.1667, 0.6667, 0.3769], ["C", 0.3333, 0.0, 0.3769], ["C", 0.1667, 0.1667, 0.3769], ["C", 0.3333, 0.5, 0.3769], ["C", 0.5, 0.8333, 0.3769], ["C", 0.5, 0.3333, 0.3769], ["C", 0.6667, 0.6667, 0.3769], ["C", 0.8333, 0.0, 0.3769], ["C", 0.6667, 0.1667, 0.3769], ["C", 0.8333, 0.5, 0.3769], ["C", 0.0, 0.8333, 0.3769], ["C", 0.0, 0.3333, 0.3769], ["H", 0.1667, 0.6667, 0.3527], ["H", 0.3333, 0.0, 0.3527], ["H", 0.1667, 0.1667, 0.3527], ["H", 0.3333, 0.5, 0.3527], ["H", 0.5, 0.8333, 0.3527], ["H", 0.5, 0.3333, 0.3527], ["H", 0.6667, 0.6667, 0.3527], ["H", 0.8333, 0.0, 0.3527], ["H", 0.6667, 0.1667, 0.3527], ["H", 0.8333, 0.5, 0.3527], ["H", 0.0, 0.8333, 0.3527], ["H", 0.0, 0.3333, 0.3527], ["Si", 0.9952, 0.4989, 0.0001], ["Si", 0.1683, 0.8461, 0.9978], ["Si", 0.997, 0.0005, 0.0001], ["Si", 0.1645, 0.3381, 0.001], ["Si", 0.3413, 0.6726, 0.9994], ["Si", 0.3383, 0.1744, 0.9963], ["Si", 0.4985, 0.5023, 0.0014], ["Si", 0.6687, 0.8403, 0.0], ["Si", 0.5001, 0.0045, 0.999], ["Si", 0.6631, 0.3372, 0.0001], ["Si", 0.8366, 0.6674, 0.9999], ["Si", 0.8362, 0.1696, 0.9999], ["C", 0.1681, 0.672, 0.0106], ["C", 0.335, 0.0071, 0.0129], ["C", 0.1681, 0.1695, 0.012], ["C", 0.3327, 0.5038, 0.015], ["C", 0.5017, 0.8386, 0.0144], ["C", 0.4984, 0.3354, 0.0146], ["C", 0.6693, 0.6709, 0.0129], ["C", 0.8339, 0.0036, 0.0149], ["C", 0.6678, 0.1709, 0.0129], ["C", 0.8316, 0.5013, 0.0148], ["C", 1.0, 0.8353, 0.0142], ["C", 0.9991, 0.3363, 0.0152], ["Si", 0.1672, 0.6681, 0.0556], ["Si", 0.3335, 0.0016, 0.056], ["Si", 0.1675, 0.167, 0.0559], ["Si", 0.3331, 0.5007, 0.0572], ["Si", 0.5002, 0.8343, 0.0568], ["Si", 0.4991, 0.3328, 0.0568], ["Si", 0.6676, 0.6677, 0.0564], ["Si", 0.8334, 0.0006, 0.057], ["Si", 0.6668, 0.1673, 0.0562], ["Si", 0.8328, 0.5, 0.0571], ["Si", 0.0001, 0.8335, 0.0567], ["Si", 0.9996, 0.3336, 0.0572], ["C", 0.1667, 0.5, 0.0709], ["C", 0.3333, 0.8333, 0.0709], ["C", 0.1667, 1.0, 0.0709], ["C", 0.3333, 0.3333, 0.0709], ["C", 0.5, 0.6667, 0.0709], ["C", 0.5, 0.1667, 0.0709], ["C", 0.6667, 0.5, 0.0709], ["C", 0.8333, 0.8333, 0.0709], ["C", 0.6667, 1.0, 0.0709], ["C", 0.8333, 0.3333, 0.0709], ["C", 0.0, 0.6667, 0.0709], ["C", 0.0, 0.1667, 0.0709], ["Si", 0.1667, 0.5, 0.1136], ["Si", 0.3333, 0.8333, 0.1136], ["Si", 0.1667, 1.0, 0.1136], ["Si", 0.3333, 0.3333, 0.1136], ["Si", 0.5, 0.6667, 0.1136], ["Si", 0.5, 0.1667, 0.1136], ["Si", 0.6667, 0.5, 0.1136], ["Si", 0.8333, 0.8333, 0.1136], ["Si", 0.6667, 1.0, 0.1136], ["Si", 0.8333, 0.3333, 0.1136], ["Si", 0.0, 0.6667, 0.1136], ["Si", 0.0, 0.1667, 0.1136], ["C", 0.1667, 0.6667, 0.1279], ["C", 0.3333, 0.0, 0.1279], ["C", 0.1667, 0.1667, 0.1279], ["C", 0.3333, 0.5, 0.1279], ["C", 0.5, 0.8333, 0.1279], ["C", 0.5, 0.3333, 0.1279], ["C", 0.6667, 0.6667, 0.1279], ["C", 0.8333, 0.0, 0.1279], ["C", 0.6667, 0.1667, 0.1279], ["C", 0.8333, 0.5, 0.1279], ["C", 0.0, 0.8333, 0.1279], ["C", 0.0, 0.3333, 0.1279], ["Si", 0.1667, 0.6667, 0.1705], ["Si", 0.3333, 0.0, 0.1705], ["Si", 0.1667, 0.1667, 0.1705], ["Si", 0.3333, 0.5, 0.1705], ["Si", 0.5, 0.8333, 0.1705], ["Si", 0.5, 0.3333, 0.1705], ["Si", 0.6667, 0.6667, 0.1705], ["Si", 0.8333, 0.0, 0.1705], ["Si", 0.6667, 0.1667, 0.1705], ["Si", 0.8333, 0.5, 0.1705], ["Si", 0.0, 0.8333, 0.1705], ["Si", 0.0, 0.3333, 0.1705], ["C", 1.0, 0.5, 0.1845], ["C", 0.1667, 0.8333, 0.1845], ["C", 0.0, 0.0, 0.1845], ["C", 0.1667, 0.3333, 0.1845], ["C", 0.3333, 0.6667, 0.1845], ["C", 0.3333, 0.1667, 0.1845], ["C", 0.5, 0.5, 0.1845], ["C", 0.6667, 0.8333, 0.1845], ["C", 0.5, 1.0, 0.1845], ["C", 0.6667, 0.3333, 0.1845], ["C", 0.8333, 0.6667, 0.1845], ["C", 0.8333, 0.1667, 0.1845], ["Si", 1.0, 0.5, 0.2273], ["Si", 0.1667, 0.8333, 0.2273], ["Si", 0.0, 0.0, 0.2273], ["Si", 0.1667, 0.3333, 0.2273], ["Si", 0.3333, 0.6667, 0.2273], ["Si", 0.3333, 0.1667, 0.2273], ["Si", 0.5, 0.5, 0.2273], ["Si", 0.6667, 0.8333, 0.2273], ["Si", 0.5, 1.0, 0.2273], ["Si", 0.6667, 0.3333, 0.2273], ["Si", 0.8333, 0.6667, 0.2273], ["Si", 0.8333, 0.1667, 0.2273], ["C", 0.1667, 0.6667, 0.2415], ["C", 0.3333, 0.0, 0.2415], ["C", 0.1667, 0.1667, 0.2415], ["C", 0.3333, 0.5, 0.2415], ["C", 0.5, 0.8333, 0.2415], ["C", 0.5, 0.3333, 0.2415], ["C", 0.6667, 0.6667, 0.2415], ["C", 0.8333, 0.0, 0.2415], ["C", 0.6667, 0.1667, 0.2415], ["C", 0.8333, 0.5, 0.2415], ["C", 0.0, 0.8333, 0.2415], ["C", 0.0, 0.3333, 0.2415], ["H", 0.1667, 0.6667, 0.2656], ["H", 0.3333, 0.0, 0.2656], ["H", 0.1667, 0.1667, 0.2656], ["H", 0.3333, 0.5, 0.2656], ["H", 0.5, 0.8333, 0.2656], ["H", 0.5, 0.3333, 0.2656], ["H", 0.6667, 0.6667, 0.2656], ["H", 0.8333, 0.0, 0.2656], ["H", 0.6667, 0.1667, 0.2656], ["H", 0.8333, 0.5, 0.2656], ["H", 0.0, 0.8333, 0.2656], ["H", 0.0, 0.3333, 0.2656], ["Al", 0.01, 0.6855, 0.676], ["O", 0.3336, 0.7157, 0.7599], ["O", 0.2342, 0.8552, 0.8207], ["O", 0.401, 0.7351, 0.8159], ["Al", 0.5186, 0.7234, 0.6819], ["O", 0.3601, 0.4866, 0.8111], ["O", 0.3621, 0.9773, 0.8686], ["O", 0.858, 0.1705, 0.9631], ["O", 0.7034, 0.148, 0.8633], ["O", 0.523, 0.0656, 0.8168], ["Lu", 0.2994, 0.9917, 0.9173], ["Al", 0.9847, 0.1152, 0.7432], ["O", 0.7284, 0.4099, 0.8608], ["O", 0.117, 0.9722, 0.8787], ["Al", 0.9859, 0.8158, 0.9408], ["O", 0.7996, 0.294, 0.8062], ["Al", 0.323, 0.8763, 0.6801], ["O", 0.1543, 0.3625, 0.6543], ["Al", 0.1689, 0.5157, 0.6731], ["O", 0.4937, 0.9959, 0.9622], ["O", 0.1708, 0.8241, 0.6526], ["O", 0.9227, 0.2426, 0.7547], ["O", 0.4229, 0.2273, 0.898], ["Al", 0.9251, 0.8835, 0.8777], ["O", 0.6091, 0.1374, 0.7084], ["Al", 0.8465, 0.0087, 0.939], ["O", 0.6314, 0.3101, 0.6555], ["O", 0.394, 0.1236, 0.7568], ["O", 0.8313, 0.5772, 0.7759], ["O", 0.6546, 0.355, 0.963], ["Al", 0.1139, 0.8963, 0.727], ["O", 0.2349, 0.502, 0.7094], ["Al", 0.6886, 0.5369, 0.8784], ["O", 0.2977, 0.2847, 0.6979], ["Lu", 0.6373, 0.5696, 0.7489], ["Al", 0.1977, 0.9807, 0.843], ["O", 0.1586, 0.3591, 0.9643], ["O", 0.0143, 0.5235, 0.6556], ["O", 0.8587, 0.3748, 0.9153], ["Al", 0.191, 0.6735, 0.9065], ["O", 0.6763, 0.4923, 0.9168], ["O", 0.5003, 0.5006, 0.6556], ["O", 0.26, 0.9826, 0.6994], ["Al", 0.8273, 0.3361, 0.8771], ["O", 0.0603, 0.0284, 0.7169], ["O", 0.0391, 0.2276, 0.8104], ["Al", 0.3615, 0.3467, 0.8835], ["O", 0.3795, 0.4272, 0.9177], ["O", 0.5641, 0.3924, 0.7845], ["O", 0.5633, 0.3837, 0.7135], ["Al", 0.7408, 0.1411, 0.7377], ["O", 0.9618, 0.471, 0.9636], ["Al", 0.2858, 0.6788, 0.7234], ["O", 0.0257, 0.9298, 0.8222], ["O", 0.9807, 0.3421, 0.8625], ["Al", 0.0213, 0.2113, 0.8784], ["O", 0.9743, 0.9784, 0.9635], ["Al", 0.7012, 0.1191, 0.8224], ["Lu", 0.387, 0.9408, 0.7797], ["Al", 0.3671, 0.8287, 0.8479], ["O", 0.86, 0.6774, 0.6548], ["O", 0.8576, 0.6578, 0.9622], ["O", 0.3399, 0.1812, 0.6545], ["O", 0.3215, 0.1617, 0.8295], ["Al", 0.7066, 0.9096, 0.778], ["O", 0.608, 0.72, 0.7835], ["Al", 0.5171, 0.8665, 0.9417], ["O", 0.6304, 0.7036, 0.7088], ["O", 0.1636, 0.5055, 0.9209], ["O", 0.8835, 0.0264, 0.8661], ["O", 0.48, 0.4916, 0.965], ["Al", 0.8116, 0.4787, 0.9412], ["O", 0.8266, 0.0478, 0.717], ["Al", 0.402, 0.627, 0.7831], ["O", 0.4094, 0.5007, 0.7529], ["Lu", 0.567, 0.6797, 0.8369], ["O", 0.513, 0.4798, 0.8621], ["O", 0.3766, 0.6756, 0.9623], ["O", 0.0297, 0.0138, 0.6573], ["Lu", 0.5064, 0.1952, 0.8548], ["O", 0.3616, 0.1922, 0.9589], ["Al", 0.4973, 0.3673, 0.9388], ["O", 0.6607, 0.8315, 0.6558], ["Al", 0.5421, 0.2299, 0.7339], ["O", 0.6788, 0.9702, 0.9167], ["Al", 0.3077, 0.499, 0.9434], ["O", 0.6189, 0.9929, 0.7617], ["O", 0.756, 0.9902, 0.8148], ["O", 0.7754, 0.7163, 0.8621], ["Al", 0.698, 0.987, 0.8785], ["O", 0.9612, 0.7598, 0.7068], ["Lu", 0.336, 0.286, 0.7906], ["O", 0.0751, 0.5124, 0.7994], ["O", 0.5483, 0.843, 0.8615], ["Al", 0.6444, 0.1585, 0.6706], ["Al", 0.9709, 0.3259, 0.7905], ["O", 0.8958, 0.9745, 0.7715], ["O", 0.1629, 0.6861, 0.697], ["Al", 0.9939, 0.3422, 0.9387], ["Al", 0.2759, 0.378, 0.7283], ["O", 0.1519, 0.8348, 0.7596], ["O", 0.3633, 0.8251, 0.9172], ["O", 0.3403, 0.6566, 0.6543], ["O", 0.9762, 0.1859, 0.9163], ["O", 0.4828, 0.9995, 0.6545], ["Lu", 0.8428, 0.8782, 0.6926], ["O", 0.0648, 0.7371, 0.9137], ["O", 0.8846, 0.871, 0.9164], ["O", 0.6707, 0.8612, 0.9632], ["O", 0.7995, 0.1683, 0.655], ["O", 0.2009, 0.3058, 0.866], ["Al", 0.4711, 0.3498, 0.6782], ["Al", 0.949, 0.0359, 0.8118], ["Lu", 0.1841, 0.4817, 0.8395], ["O", 0.7087, 0.2889, 0.7517], ["O", 0.2288, 0.6654, 0.8666], ["O", 0.1688, 0.2451, 0.7541], ["Al", 0.7283, 0.3898, 0.7843], ["Al", 0.1911, 0.1019, 0.6843], ["O", 0.4311, 0.8105, 0.7003], ["Lu", 0.039, 0.7045, 0.796], ["O", 0.1592, 0.8779, 0.9615]]}, "structure_after_r2scan": {"lattice_angstrom": [[9.228, 5.328, 0.0], [-9.228, 5.328, 0.0], [0.0, 0.0, 44.316]], "sites_fractional": [["Si", 0.9979, 0.4983, 0.6179], ["Si", 0.166, 0.8301, 0.616], ["Si", 0.0076, 0.0027, 0.62], ["Si", 0.1637, 0.3364, 0.6189], ["Si", 0.335, 0.6629, 0.6168], ["Si", 0.3336, 0.1679, 0.6174], ["Si", 0.4995, 0.4992, 0.6189], ["Si", 0.6674, 0.8329, 0.619], ["Si", 0.4938, 0.9955, 0.6166], ["Si", 0.6599, 0.3293, 0.6184], ["Si", 0.8361, 0.6673, 0.6189], ["Si", 0.8289, 0.166, 0.6192], ["C", 0.1669, 0.6632, 0.6034], ["C", 0.3307, 0.9991, 0.6034], ["C", 0.1673, 0.1697, 0.6048], ["C", 0.334, 0.4981, 0.6037], ["C", 0.5003, 0.832, 0.6042], ["C", 0.4992, 0.3339, 0.6038], ["C", 0.6676, 0.6665, 0.6052], ["C", 0.8361, 0.0004, 0.6064], ["C", 0.6618, 0.1637, 0.6039], ["C", 0.8302, 0.497, 0.6052], ["C", 0.0008, 0.8341, 0.604], ["C", 0.9954, 0.3314, 0.6043], ["Si", 0.1666, 0.6654, 0.5611], ["Si", 0.3328, 0.0001, 0.561], ["Si", 0.1665, 0.1673, 0.5619], ["Si", 0.3335, 0.4992, 0.5614], ["Si", 0.5002, 0.8329, 0.5613], ["Si", 0.4999, 0.3337, 0.5614], ["Si", 0.6669, 0.6666, 0.562], ["Si", 0.8343, 0.0, 0.5625], ["Si", 0.6658, 0.1664, 0.5614], ["Si", 0.8324, 0.499, 0.5619], ["Si", 0.9998, 0.8338, 0.5615], ["Si", 0.9989, 0.3328, 0.5617], ["C", 0.1667, 0.5, 0.5475], ["C", 0.3333, 0.8333, 0.5475], ["C", 0.1667, 1.0, 0.5475], ["C", 0.3333, 0.3333, 0.5475], ["C", 0.5, 0.6667, 0.5475], ["C", 0.5, 0.1667, 0.5475], ["C", 0.6667, 0.5, 0.5475], ["C", 0.8333, 0.8333, 0.5475], ["C", 0.6667, 1.0, 0.5475], ["C", 0.8333, 0.3333, 0.5475], ["C", 0.0, 0.6667, 0.5475], ["C", 0.0, 0.1667, 0.5475], ["Si", 0.1667, 0.5, 0.5047], ["Si", 0.3333, 0.8333, 0.5047], ["Si", 0.1667, 1.0, 0.5047], ["Si", 0.3333, 0.3333, 0.5047], ["Si", 0.5, 0.6667, 0.5047], ["Si", 0.5, 0.1667, 0.5047], ["Si", 0.6667, 0.5, 0.5047], ["Si", 0.8333, 0.8333, 0.5047], ["Si", 0.6667, 1.0, 0.5047], ["Si", 0.8333, 0.3333, 0.5047], ["Si", 0.0, 0.6667, 0.5047], ["Si", 0.0, 0.1667, 0.5047], ["C", 0.1667, 0.6667, 0.4905], ["C", 0.3333, 0.0, 0.4905], ["C", 0.1667, 0.1667, 0.4905], ["C", 0.3333, 0.5, 0.4905], ["C", 0.5, 0.8333, 0.4905], ["C", 0.5, 0.3333, 0.4905], ["C", 0.6667, 0.6667, 0.4905], ["C", 0.8333, 0.0, 0.4905], ["C", 0.6667, 0.1667, 0.4905], ["C", 0.8333, 0.5, 0.4905], ["C", 0.0, 0.8333, 0.4905], ["C", 0.0, 0.3333, 0.4905], ["Si", 0.1667, 0.6667, 0.4479], ["Si", 0.3333, 0.0, 0.4479], ["Si", 0.1667, 0.1667, 0.4479], ["Si", 0.3333, 0.5, 0.4479], ["Si", 0.5, 0.8333, 0.4479], ["Si", 0.5, 0.3333, 0.4479], ["Si", 0.6667, 0.6667, 0.4479], ["Si", 0.8333, 0.0, 0.4479], ["Si", 0.6667, 0.1667, 0.4479], ["Si", 0.8333, 0.5, 0.4479], ["Si", 0.0, 0.8333, 0.4479], ["Si", 0.0, 0.3333, 0.4479], ["C", 1.0, 0.5, 0.4339], ["C", 0.1667, 0.8333, 0.4339], ["C", 0.0, 0.0, 0.4339], ["C", 0.1667, 0.3333, 0.4339], ["C", 0.3333, 0.6667, 0.4339], ["C", 0.3333, 0.1667, 0.4339], ["C", 0.5, 0.5, 0.4339], ["C", 0.6667, 0.8333, 0.4339], ["C", 0.5, 1.0, 0.4339], ["C", 0.6667, 0.3333, 0.4339], ["C", 0.8333, 0.6667, 0.4339], ["C", 0.8333, 0.1667, 0.4339], ["Si", 1.0, 0.5, 0.3911], ["Si", 0.1667, 0.8333, 0.3911], ["Si", 0.0, 0.0, 0.3911], ["Si", 0.1667, 0.3333, 0.3911], ["Si", 0.3333, 0.6667, 0.3911], ["Si", 0.3333, 0.1667, 0.3911], ["Si", 0.5, 0.5, 0.3911], ["Si", 0.6667, 0.8333, 0.3911], ["Si", 0.5, 1.0, 0.3911], ["Si", 0.6667, 0.3333, 0.3911], ["Si", 0.8333, 0.6667, 0.3911], ["Si", 0.8333, 0.1667, 0.3911], ["C", 0.1667, 0.6667, 0.3769], ["C", 0.3333, 0.0, 0.3769], ["C", 0.1667, 0.1667, 0.3769], ["C", 0.3333, 0.5, 0.3769], ["C", 0.5, 0.8333, 0.3769], ["C", 0.5, 0.3333, 0.3769], ["C", 0.6667, 0.6667, 0.3769], ["C", 0.8333, 0.0, 0.3769], ["C", 0.6667, 0.1667, 0.3769], ["C", 0.8333, 0.5, 0.3769], ["C", 0.0, 0.8333, 0.3769], ["C", 0.0, 0.3333, 0.3769], ["H", 0.1667, 0.6667, 0.3527], ["H", 0.3333, 0.0, 0.3527], ["H", 0.1667, 0.1667, 0.3527], ["H", 0.3333, 0.5, 0.3527], ["H", 0.5, 0.8333, 0.3527], ["H", 0.5, 0.3333, 0.3527], ["H", 0.6667, 0.6667, 0.3527], ["H", 0.8333, 0.0, 0.3527], ["H", 0.6667, 0.1667, 0.3527], ["H", 0.8333, 0.5, 0.3527], ["H", 0.0, 0.8333, 0.3527], ["H", 0.0, 0.3333, 0.3527], ["Si", 0.9959, 0.4953, 0.0004], ["Si", 0.1686, 0.8426, 0.998], ["Si", 0.9967, 0.9968, 0.0006], ["Si", 0.165, 0.3342, 0.0016], ["Si", 0.3409, 0.6685, 0.9997], ["Si", 0.339, 0.1714, 0.997], ["Si", 0.499, 0.4999, 0.0021], ["Si", 0.6688, 0.8367, 0.0006], ["Si", 0.5, 0.0, 0.9991], ["Si", 0.6641, 0.3341, 0.001], ["Si", 0.837, 0.6637, 0.0003], ["Si", 0.8368, 0.1663, 0.0002], ["C", 0.1683, 0.669, 0.0106], ["C", 0.3355, 0.0038, 0.013], ["C", 0.168, 0.1661, 0.0124], ["C", 0.3328, 0.5006, 0.0154], ["C", 0.5014, 0.8348, 0.0147], ["C", 0.4995, 0.3335, 0.0151], ["C", 0.6699, 0.668, 0.0133], ["C", 0.834, 0.0006, 0.0153], ["C", 0.6679, 0.1674, 0.013], ["C", 0.8328, 0.4984, 0.0151], ["C", 0.0005, 0.8322, 0.0145], ["C", 0.9997, 0.3332, 0.0154], ["Si", 0.1672, 0.6675, 0.0555], ["Si", 0.3335, 0.001, 0.0559], ["Si", 0.1673, 0.1663, 0.056], ["Si", 0.333, 0.5002, 0.0573], ["Si", 0.5, 0.8336, 0.0568], ["Si", 0.4993, 0.3325, 0.057], ["Si", 0.6678, 0.6672, 0.0565], ["Si", 0.8333, 0.0001, 0.0571], ["Si", 0.6668, 0.1666, 0.0562], ["Si", 0.833, 0.4996, 0.0571], ["Si", 0.0001, 0.8329, 0.0567], ["Si", 0.9995, 0.3331, 0.0572], ["C", 0.1667, 0.5, 0.0709], ["C", 0.3333, 0.8333, 0.0709], ["C", 0.1667, 1.0, 0.0709], ["C", 0.3333, 0.3333, 0.0709], ["C", 0.5, 0.6667, 0.0709], ["C", 0.5, 0.1667, 0.0709], ["C", 0.6667, 0.5, 0.0709], ["C", 0.8333, 0.8333, 0.0709], ["C", 0.6667, 1.0, 0.0709], ["C", 0.8333, 0.3333, 0.0709], ["C", 0.0, 0.6667, 0.0709], ["C", 0.0, 0.1667, 0.0709], ["Si", 0.1667, 0.5, 0.1136], ["Si", 0.3333, 0.8333, 0.1136], ["Si", 0.1667, 1.0, 0.1136], ["Si", 0.3333, 0.3333, 0.1136], ["Si", 0.5, 0.6667, 0.1136], ["Si", 0.5, 0.1667, 0.1136], ["Si", 0.6667, 0.5, 0.1136], ["Si", 0.8333, 0.8333, 0.1136], ["Si", 0.6667, 1.0, 0.1136], ["Si", 0.8333, 0.3333, 0.1136], ["Si", 0.0, 0.6667, 0.1136], ["Si", 0.0, 0.1667, 0.1136], ["C", 0.1667, 0.6667, 0.1279], ["C", 0.3333, 0.0, 0.1279], ["C", 0.1667, 0.1667, 0.1279], ["C", 0.3333, 0.5, 0.1279], ["C", 0.5, 0.8333, 0.1279], ["C", 0.5, 0.3333, 0.1279], ["C", 0.6667, 0.6667, 0.1279], ["C", 0.8333, 0.0, 0.1279], ["C", 0.6667, 0.1667, 0.1279], ["C", 0.8333, 0.5, 0.1279], ["C", 0.0, 0.8333, 0.1279], ["C", 0.0, 0.3333, 0.1279], ["Si", 0.1667, 0.6667, 0.1705], ["Si", 0.3333, 0.0, 0.1705], ["Si", 0.1667, 0.1667, 0.1705], ["Si", 0.3333, 0.5, 0.1705], ["Si", 0.5, 0.8333, 0.1705], ["Si", 0.5, 0.3333, 0.1705], ["Si", 0.6667, 0.6667, 0.1705], ["Si", 0.8333, 0.0, 0.1705], ["Si", 0.6667, 0.1667, 0.1705], ["Si", 0.8333, 0.5, 0.1705], ["Si", 0.0, 0.8333, 0.1705], ["Si", 0.0, 0.3333, 0.1705], ["C", 1.0, 0.5, 0.1845], ["C", 0.1667, 0.8333, 0.1845], ["C", 0.0, 0.0, 0.1845], ["C", 0.1667, 0.3333, 0.1845], ["C", 0.3333, 0.6667, 0.1845], ["C", 0.3333, 0.1667, 0.1845], ["C", 0.5, 0.5, 0.1845], ["C", 0.6667, 0.8333, 0.1845], ["C", 0.5, 1.0, 0.1845], ["C", 0.6667, 0.3333, 0.1845], ["C", 0.8333, 0.6667, 0.1845], ["C", 0.8333, 0.1667, 0.1845], ["Si", 1.0, 0.5, 0.2273], ["Si", 0.1667, 0.8333, 0.2273], ["Si", 0.0, 0.0, 0.2273], ["Si", 0.1667, 0.3333, 0.2273], ["Si", 0.3333, 0.6667, 0.2273], ["Si", 0.3333, 0.1667, 0.2273], ["Si", 0.5, 0.5, 0.2273], ["Si", 0.6667, 0.8333, 0.2273], ["Si", 0.5, 1.0, 0.2273], ["Si", 0.6667, 0.3333, 0.2273], ["Si", 0.8333, 0.6667, 0.2273], ["Si", 0.8333, 0.1667, 0.2273], ["C", 0.1667, 0.6667, 0.2415], ["C", 0.3333, 0.0, 0.2415], ["C", 0.1667, 0.1667, 0.2415], ["C", 0.3333, 0.5, 0.2415], ["C", 0.5, 0.8333, 0.2415], ["C", 0.5, 0.3333, 0.2415], ["C", 0.6667, 0.6667, 0.2415], ["C", 0.8333, 0.0, 0.2415], ["C", 0.6667, 0.1667, 0.2415], ["C", 0.8333, 0.5, 0.2415], ["C", 0.0, 0.8333, 0.2415], ["C", 0.0, 0.3333, 0.2415], ["H", 0.1667, 0.6667, 0.2656], ["H", 0.3333, 0.0, 0.2656], ["H", 0.1667, 0.1667, 0.2656], ["H", 0.3333, 0.5, 0.2656], ["H", 0.5, 0.8333, 0.2656], ["H", 0.5, 0.3333, 0.2656], ["H", 0.6667, 0.6667, 0.2656], ["H", 0.8333, 0.0, 0.2656], ["H", 0.6667, 0.1667, 0.2656], ["H", 0.8333, 0.5, 0.2656], ["H", 0.0, 0.8333, 0.2656], ["H", 0.0, 0.3333, 0.2656], ["Al", 0.0107, 0.6773, 0.6758], ["O", 0.337, 0.6997, 0.7608], ["O", 0.2379, 0.8361, 0.8196], ["O", 0.4025, 0.7116, 0.8167], ["Al", 0.522, 0.7182, 0.6827], ["O", 0.3657, 0.466, 0.8107], ["O", 0.3639, 0.9584, 0.8674], ["O", 0.8603, 0.1649, 0.9636], ["O", 0.7072, 0.1321, 0.8633], ["O", 0.5293, 0.0475, 0.8164], ["Lu", 0.2937, 0.9748, 0.9149], ["Al", 0.9874, 0.1015, 0.7421], ["O", 0.729, 0.3929, 0.8614], ["O", 0.1189, 0.9518, 0.8775], ["Al", 0.9867, 0.8056, 0.9413], ["O", 0.8054, 0.278, 0.8059], ["Al", 0.325, 0.865, 0.6797], ["O", 0.1558, 0.3591, 0.6547], ["Al", 0.1697, 0.5112, 0.6735], ["O", 0.4942, 0.9868, 0.9626], ["O", 0.1703, 0.8174, 0.6529], ["O", 0.9237, 0.2256, 0.7541], ["O", 0.4183, 0.206, 0.8962], ["Al", 0.9275, 0.8688, 0.8781], ["O", 0.6104, 0.1234, 0.708], ["Al", 0.8472, 0.0011, 0.9396], ["O", 0.6304, 0.304, 0.6559], ["O", 0.3992, 0.1129, 0.7569], ["O", 0.8387, 0.5602, 0.7753], ["O", 0.6567, 0.3515, 0.964], ["Al", 0.1196, 0.8858, 0.7263], ["O", 0.2338, 0.4924, 0.7099], ["Al", 0.6907, 0.521, 0.8786], ["O", 0.3015, 0.2761, 0.6981], ["Lu", 0.6432, 0.5562, 0.7488], ["Al", 0.1981, 0.9614, 0.8413], ["O", 0.1605, 0.3533, 0.9648], ["O", 0.0126, 0.517, 0.6559], ["O", 0.8593, 0.3622, 0.9156], ["Al", 0.1921, 0.6597, 0.9063], ["O", 0.6767, 0.4801, 0.9173], ["O", 0.4998, 0.4946, 0.6562], ["O", 0.2655, 0.9744, 0.6991], ["Al", 0.8293, 0.3203, 0.8774], ["O", 0.0645, 0.0165, 0.7164], ["O", 0.0417, 0.2097, 0.8103], ["Al", 0.3645, 0.3325, 0.8841], ["O", 0.3814, 0.4127, 0.9185], ["O", 0.5711, 0.3792, 0.7845], ["O", 0.5669, 0.371, 0.7133], ["Al", 0.7428, 0.125, 0.7368], ["O", 0.962, 0.4626, 0.9639], ["Al", 0.2848, 0.6693, 0.7243], ["O", 0.0298, 0.9139, 0.8207], ["O", 0.984, 0.3284, 0.8628], ["Al", 0.0229, 0.197, 0.8788], ["O", 0.9716, 0.9705, 0.9642], ["Al", 0.7081, 0.1034, 0.8224], ["Lu", 0.3953, 0.9287, 0.7793], ["Al", 0.3704, 0.8095, 0.8478], ["O", 0.8611, 0.676, 0.6553], ["O", 0.8586, 0.65, 0.9628], ["O", 0.3419, 0.1745, 0.6545], ["O", 0.3237, 0.1418, 0.8278], ["Al", 0.7103, 0.8931, 0.7772], ["O", 0.6131, 0.704, 0.7833], ["Al", 0.5176, 0.8584, 0.9419], ["O", 0.6341, 0.6944, 0.7088], ["O", 0.1662, 0.4946, 0.9213], ["O", 0.8859, 0.0116, 0.8671], ["O", 0.4808, 0.4891, 0.9657], ["Al", 0.8137, 0.4685, 0.9414], ["O", 0.8292, 0.0337, 0.716], ["Al", 0.4055, 0.6083, 0.7833], ["O", 0.414, 0.4862, 0.7526], ["Lu", 0.573, 0.6644, 0.8368], ["O", 0.5155, 0.4672, 0.863], ["O", 0.3767, 0.6682, 0.9627], ["O", 0.0328, 0.0087, 0.6573], ["Lu", 0.5075, 0.1774, 0.8539], ["O", 0.3658, 0.1917, 0.9601], ["Al", 0.5024, 0.3639, 0.9411], ["O", 0.6608, 0.8267, 0.6563], ["Al", 0.5457, 0.2166, 0.7333], ["O", 0.6801, 0.9604, 0.917], ["Al", 0.3115, 0.4903, 0.9438], ["O", 0.623, 0.9774, 0.7612], ["O", 0.7613, 0.9734, 0.8142], ["O", 0.7796, 0.7011, 0.863], ["Al", 0.7003, 0.9708, 0.8787], ["O", 0.963, 0.748, 0.7074], ["Lu", 0.3412, 0.2675, 0.7892], ["O", 0.0827, 0.4929, 0.7984], ["O", 0.5518, 0.8254, 0.8618], ["Al", 0.6449, 0.1514, 0.6703], ["Al", 0.9756, 0.3073, 0.7898], ["O", 0.8995, 0.9591, 0.7702], ["O", 0.164, 0.6759, 0.697], ["Al", 0.9966, 0.3327, 0.9392], ["Al", 0.2769, 0.3682, 0.7281], ["O", 0.1633, 0.8192, 0.7573], ["O", 0.3634, 0.8132, 0.9172], ["O", 0.3395, 0.6556, 0.6547], ["O", 0.9787, 0.1757, 0.9169], ["O", 0.4834, 0.9921, 0.6546], ["Lu", 0.8462, 0.8653, 0.6915], ["O", 0.0659, 0.723, 0.9144], ["O", 0.8897, 0.8621, 0.9167], ["O", 0.6712, 0.8558, 0.9638], ["O", 0.8025, 0.1668, 0.6553], ["O", 0.2032, 0.2908, 0.8669], ["Al", 0.4747, 0.3423, 0.678], ["Al", 0.9541, 0.0191, 0.8102], ["Lu", 0.1897, 0.4641, 0.8392], ["O", 0.7109, 0.2719, 0.7514], ["O", 0.2305, 0.648, 0.8667], ["O", 0.1702, 0.2329, 0.7536], ["Al", 0.7333, 0.3729, 0.7839], ["Al", 0.1954, 0.0938, 0.6841], ["O", 0.432, 0.8016, 0.7015], ["Lu", 0.051, 0.6819, 0.7934], ["O", 0.1594, 0.8735, 0.9616]]}, "definitions": "The barrier for holes is the channel's valence edge less the insulator's, and that for electrons is the insulator's conduction edge less the channel's. By our own rule, the glass's valence edge passes over one filled level for every 20 anions, which in oxides usually puts it 0.2 to 0.7 eV under the highest, and with nitrogen can put it further. Its conduction edge passes over up to as many empty levels that are spread over fewer than ten atoms.", "run_times": ["r²SCAN and HSE06 on the channel's crystal (8 atoms): 8 s on 16 vCPUs (Intel Xeon).", "melt, quench and vibrations of the glass with PET-MAD, 6 runs (115 atoms): 2,633 to 2,758 s each on 4 vCPUs (AMD EPYC).", "r²SCAN relaxation of the glass in the DFT code, 6 runs (115 atoms): 88 to 269 s each on 16 vCPUs (AMD EPYC).", "levels of the glass in the DFT code, once with HSE06 and twice with dielectric-dependent PBE0, 6 runs (115 atoms): 212 to 676 s each on 16 vCPUs (AMD EPYC, Intel Xeon).", "melt and quench of the insulator on the channel with PET-MAD, 10 runs (290 atoms): 1,516 to 2,910 s each on 16 vCPUs (AMD EPYC).", "r²SCAN relaxation of the stack in the DFT code, 10 runs (386 atoms): 184 to 541 s each on 16 vCPUs (Intel Xeon)."]}